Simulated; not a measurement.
{"material": "amorphous SiO₂/largely crystalline HfO₂ with an oxide layer of Sn", "family": "dipole layers between amorphous silica and largely crystalline hafnia", "design": {"dopant": "Sn", "codopant": null, "share": 50}, "added_cations_1e14_per_cm2": {"Sn": 7.26}, "method": "Learned potentials made this structure. NEP89 quenched the two films, and PET-MAD relaxed them, and then, with every mass set to 25 u, melted the middle of the stack at 5000 K, held it at 3200 K for 4.5 ps, cooled it to 1400 K in 9 ps and then to 100 K, and relaxed it. r²SCAN at 500 eV (PAW, Γ point, dipole correction) then relaxed it for up to 12 steps, towards 0.12 eV/Å. Atoms tagged 0 stayed where the potentials put them, and those tagged 2 moved as one body. The undoped stacks' and crystalline oxides' values were calculated beforehand in the DFT code, with the same PAW files. A threshold shift is the vacuum step of a blank, which is the same stack with a layer of HfO₂, less this stack's.", "check_against_measurements": "This method missed its check: for six elements, differences between mean shifts were 0.32 V off, where 0.25 was allowed and predicting no change gives 0.44. That supports a large change's direction, and not its size. The other quantities are unchecked. No measured shift was compared for Sn.", "limits": "There is no silicon channel, gate metal or fixed charge, and the layer was put at the interface by hand. The potentials have no explicit long-range electrostatics. PET-MAD's energies favour large dipoles more than r²SCAN's do, so it probably exaggerates differences between layers. The slab's free faces can set its gap. The melt's height is fixed by an assumed volume for each oxide, which the added thickness mostly repeats.", "note": "This is one small glass. Its step scatters from glass to glass by 0.6 to 1.2 V, depending on the layer, so only the mean of many is a prediction. A state's shares are as the DFT code divides it among the atoms, and another division would give other shares.", "zero_of_the_shifts": "The blank only adds HfO₂ to HfO₂, which should shift nothing, yet its vacuum step lies 0.26 ± 0.05 V from that of the stack with no layer, for an unknown cause. So the zero of these shifts is unsure by about that much, and those from the blank were mostly more negative than the measured ones. This layer's mean shift is negative from the blank and positive from the stack with no layer, so the calculation doesn't show which way it moves a threshold.", "threshold_shift_of_all_cells_V": {"mean": -0.005, "standard_error": 0.066, "cells": 121, "mean_from_the_stack_with_no_layer": 0.246}, "r2SCAN": {"vacuum_step_hafnia_less_silica_eV": -1.714, "slab_gap_eV": 2.971, "highest_filled_state_shares": {"O": 0.93, "Si": 0.0, "Hf": 0.06, "Sn": 0.0}, "lowest_empty_state_shares": {"O": 0.58, "Si": 0.01, "Hf": 0.06, "Sn": 0.35}, "threshold_shift_V": -0.141, "largest_force_left_eV_per_angstrom": 0.365, "dopants": {"Sn": {"effective_coordination_number": 4.97, "oxygen_bond_angstrom": 2.032, "share_of_its_oxygens_on_Si": 0.3, "share_of_its_oxygens_on_Hf": 0.63}}, "Si_O_Si_bridges": 42, "oxygens_on_one_Si": 12, "O_O_bonds": 0}, "structure_from_the_learned_potentials": {"cell_angstrom": [10.5, 10.5, 29.0], "elements": "O O O O O O O O O O Si O O Si O Si O Si Si Si O O Si O Si Si O O O O O O O O O Si Si Si Si O O O O Si Si Si Si O O O O O O Si O Si Si Si O Si Si O O O Si O O O O O O O Hf O O Hf O O O Hf Hf O Hf O Hf Hf Hf Hf O Hf O O Hf O O O Hf Hf Hf O O O O O O O O O O O O Hf Hf O Hf Hf O O O Hf O O Hf O O O O O Hf O O O O O O Hf O O Hf O O O O Hf O Sn O O O Sn Sn Sn O O O O O Sn O Sn O Sn O O O O O Sn", "tags": "000000101001100110010111001110000001011111110011010100101011101010111111111211222211112211212122112222211112221211221211111121212122122122112222111111111111111111111111", "positions_angstrom": [[5.554, 1.892, 6.149], [6.562, 4.452, 5.641], [10.26, 9.547, 7.586], [0.335, 1.472, 8.705], [4.855, 10.169, 7.513], [3.696, 0.195, 5.173], [8.055, 5.938, 11.807], [0.95, 10.071, 5.259], [8.276, 1.762, 20.23], [6.982, 8.707, 7.614], [5.445, 3.518, 6.443], [1.475, 2.757, 16.377], [4.773, 0.896, 11.43], [2.313, 3.588, 6.077], [0.058, 5.784, 7.852], [3.504, 7.531, 9.653], [2.114, 5.361, 12.337], [0.138, 5.9, 6.237], [1.889, 1.726, 8.309], [4.452, 7.091, 12.623], [4.656, 7.613, 8.418], [2.189, 6.738, 9.117], [9.888, 6.876, 16.908], [6.805, 1.64, 10.108], [2.177, 0.62, 5.633], [10.296, 10.442, 8.915], [8.038, 3.794, 9.572], [2.238, 0.566, 11.647], [6.633, 3.707, 11.792], [8.821, 9.131, 5.556], [3.919, 3.954, 5.985], [5.776, 3.847, 8.033], [0.394, 7.495, 5.888], [2.238, 0.575, 7.241], [6.264, 9.827, 5.373], [6.157, 0.335, 10.808], [7.304, 8.705, 6.001], [3.364, 1.538, 11.002], [0.823, 5.844, 9.312], [9.005, 8.37, 11.624], [8.949, 10.421, 9.853], [6.205, 5.589, 10.019], [3.148, 9.053, 10.117], [1.872, 4.041, 11.458], [7.601, 5.665, 6.083], [6.919, 4.729, 8.837], [8.792, 9.951, 11.427], [3.557, 7.126, 13.998], [7.612, 5.646, 7.705], [3.948, 6.932, 11.088], [9.173, 5.46, 5.636], [8.827, 2.346, 11.777], [2.057, 3.175, 7.624], [10.387, 9.056, 6.044], [0.764, 9.654, 9.94], [5.102, 0.3, 6.029], [6.579, 5.312, 11.596], [5.566, 8.991, 8.379], [1.31, 4.404, 9.968], [1.922, 9.589, 11.038], [7.634, 2.83, 10.84], [7.103, 7.134, 5.546], [5.521, 5.863, 12.672], [1.957, 2.213, 5.21], [9.405, 6.812, 11.724], [1.336, 4.87, 5.727], [5.886, 9.572, 9.841], [9.886, 0.09, 12.509], [3.166, 3.066, 11.472], [10.283, 6.461, 10.397], [3.032, 1.558, 9.423], [7.282, 10.343, 11.882], [2.865, 10.217, 19.602], [0.801, 9.817, 19.616], [9.338, 8.331, 17.482], [1.288, 7.215, 22.295], [4.936, 7.095, 20.105], [10.052, 3.199, 18.521], [8.288, 5.849, 23.771], [10.038, 4.55, 23.4], [4.791, 1.966, 22.298], [4.791, 5.846, 23.767], [8.48, 10.034, 16.338], [4.171, 1.512, 15.496], [10.041, 1.062, 19.515], [5.252, 8.282, 18.322], [6.536, 9.798, 23.397], [6.541, 4.553, 23.398], [6.785, 10.122, 15.298], [6.381, 5.477, 19.794], [6.537, 8.326, 22.005], [7.452, 3.496, 16.448], [1.288, 1.964, 22.299], [1.786, 4.567, 19.59], [1.287, 8.655, 23.82], [8.286, 0.597, 23.774], [2.7, 7.354, 15.783], [10.029, 4.812, 19.721], [10.036, 9.8, 23.398], [3.039, 3.075, 22.014], [10.039, 3.076, 22.012], [8.285, 8.655, 23.817], [4.792, 3.406, 23.824], [8.94, 1.408, 15.165], [1.202, 7.163, 20.251], [2.123, 9.35, 15.339], [8.084, 4.53, 19.713], [4.785, 0.596, 23.77], [10.038, 8.326, 22.008], [3.038, 8.327, 22.008], [8.713, 9.902, 19.674], [8.288, 7.214, 22.293], [9.882, 8.252, 19.54], [5.262, 8.517, 12.857], [4.787, 7.214, 22.293], [3.04, 4.55, 23.4], [1.5, 1.818, 20.141], [1.289, 5.845, 23.768], [3.86, 2.956, 17.806], [6.806, 0.314, 19.564], [6.454, 1.498, 18.038], [0.7, 7.116, 16.021], [5.504, 2.423, 16.647], [6.866, 9.382, 17.942], [8.289, 3.407, 23.824], [2.703, 0.453, 17.842], [10.036, 5.797, 21.812], [9.528, 0.931, 17.508], [8.288, 1.963, 22.3], [3.127, 8.308, 18.752], [1.288, 3.404, 23.827], [3.031, 0.548, 21.813], [4.533, 1.772, 20.224], [3.038, 5.799, 21.814], [10.034, 0.548, 21.814], [2.956, 6.349, 19.564], [4.788, 8.654, 23.821], [6.536, 0.548, 21.814], [9.453, 2.854, 16.546], [6.821, 6.938, 14.989], [1.285, 0.595, 23.772], [6.54, 5.798, 21.81], [6.541, 3.077, 22.01], [3.037, 9.801, 23.398], [4.528, 4.658, 19.766], [0.722, 5.033, 13.771], [9.968, 3.704, 14.663], [8.341, 7.155, 20.229], [10.17, 6.566, 13.141], [3.169, 3.101, 19.735], [2.948, 4.196, 16.544], [6.865, 5.458, 16.238], [1.054, 0.973, 14.312], [9.559, 9.154, 14.977], [8.9, 5.735, 16.341], [4.979, 9.806, 19.656], [2.181, 5.274, 15.105], [9.908, 1.999, 13.406], [10.278, 6.28, 18.408], [2.336, 0.906, 15.948], [4.534, 8.264, 16.354], [0.626, 9.52, 13.891], [3.038, 6.015, 17.473], [5.048, 4.381, 16.018], [0.73, 3.335, 12.455], [6.303, 6.381, 17.964], [1.546, 8.693, 12.342], [5.779, 8.568, 14.756]]}, "structure_after_r2SCAN": {"cell_angstrom": [10.5, 10.5, 29.0], "elements": "O O O O O O O O O O Si O O Si O Si O Si Si Si O O Si O Si Si O O O O O O O O O Si Si Si Si O O O O Si Si Si Si O O O O O O Si O Si Si Si O Si Si O O O Si O O O O O O O Hf O O Hf O O O Hf Hf O Hf O Hf Hf Hf Hf O Hf O O Hf O O O Hf Hf Hf O O O O O O O O O O O O Hf Hf O Hf Hf O O O Hf O O Hf O O O O O Hf O O O O O O Hf O O Hf O O O O Hf O Sn O O O Sn Sn Sn O O O O O Sn O Sn O Sn O O O O O Sn", "tags": "000000101001100110010111001110000001011111110011010100101011101010111111111211222211112211212122112222211112221211221211111121212122122122112222111111111111111111111111", "positions_angstrom": [[5.554, 1.892, 6.149], [6.562, 4.452, 5.641], [10.26, 9.547, 7.586], [0.335, 1.472, 8.705], [4.855, 10.169, 7.513], [3.696, 0.195, 5.173], [8.131, 5.854, 11.748], [0.95, 10.071, 5.259], [8.54, 1.862, 19.554], [6.982, 8.707, 7.614], [5.445, 3.518, 6.443], [2.153, 2.976, 15.868], [4.796, 0.894, 11.428], [2.313, 3.588, 6.077], [0.058, 5.784, 7.852], [3.482, 7.531, 9.596], [2.242, 5.304, 12.367], [0.138, 5.9, 6.237], [1.889, 1.726, 8.309], [4.47, 7.14, 12.453], [4.656, 7.613, 8.418], [2.169, 6.796, 9.01], [9.989, 7.19, 16.178], [6.797, 1.627, 10.083], [2.177, 0.62, 5.633], [10.296, 10.442, 8.915], [8.027, 3.79, 9.552], [2.27, 0.547, 11.663], [6.588, 3.729, 11.747], [8.821, 9.131, 5.556], [3.919, 3.954, 5.985], [5.776, 3.847, 8.033], [0.394, 7.495, 5.888], [2.238, 0.575, 7.241], [6.264, 9.827, 5.373], [6.165, 0.322, 10.794], [7.304, 8.705, 6.001], [3.381, 1.518, 10.997], [0.853, 5.867, 9.27], [8.946, 8.35, 11.539], [8.926, 10.41, 9.802], [6.221, 5.63, 9.984], [3.156, 9.029, 10.143], [1.935, 4.042, 11.418], [7.601, 5.665, 6.083], [6.919, 4.729, 8.837], [8.809, 9.942, 11.375], [3.634, 7.128, 13.842], [7.612, 5.646, 7.705], [3.911, 6.812, 10.978], [9.173, 5.46, 5.636], [8.799, 2.391, 11.722], [2.057, 3.175, 7.624], [10.387, 9.056, 6.044], [0.78, 9.666, 9.926], [5.102, 0.3, 6.029], [6.622, 5.337, 11.535], [5.566, 8.991, 8.379], [1.402, 4.466, 9.94], [1.918, 9.58, 11.043], [7.598, 2.835, 10.805], [7.103, 7.134, 5.546], [5.649, 6.026, 12.6], [1.957, 2.213, 5.21], [9.421, 6.816, 11.636], [1.336, 4.87, 5.727], [5.904, 9.561, 9.835], [9.962, 0.115, 12.327], [3.211, 3.05, 11.456], [10.309, 6.496, 10.326], [3.026, 1.537, 9.426], [7.294, 10.337, 11.879], [3.132, 10.244, 19.022], [1.089, 9.87, 18.953], [9.47, 8.546, 16.94], [1.61, 7.242, 21.608], [5.216, 7.086, 19.463], [10.396, 3.289, 18.014], [8.61, 5.877, 23.084], [10.36, 4.578, 22.713], [5.112, 1.993, 21.612], [5.112, 5.874, 23.081], [8.433, 10.303, 16.027], [4.42, 1.608, 14.731], [10.346, 1.174, 18.914], [5.461, 8.302, 17.725], [6.858, 9.826, 22.71], [6.863, 4.581, 22.711], [6.663, 10.66, 14.922], [6.681, 5.455, 19.092], [6.858, 8.354, 21.319], [7.537, 3.866, 16.03], [1.609, 1.992, 21.613], [2.188, 4.54, 18.773], [1.609, 8.682, 23.134], [8.608, 0.624, 23.088], [2.859, 7.583, 15.576], [10.399, 5.086, 19.016], [10.358, 9.828, 22.712], [3.361, 3.103, 21.327], [10.36, 3.104, 21.325], [8.607, 8.683, 23.131], [5.113, 3.434, 23.138], [8.667, 1.657, 14.819], [1.426, 7.034, 19.551], [2.359, 9.587, 15.071], [8.456, 4.658, 18.936], [5.106, 0.624, 23.083], [10.36, 8.353, 21.321], [3.36, 8.355, 21.321], [8.934, 10.008, 19.047], [8.609, 7.242, 21.606], [10.143, 8.387, 18.874], [5.098, 8.669, 12.494], [5.109, 7.242, 21.607], [3.361, 4.578, 22.714], [1.871, 1.838, 19.477], [1.611, 5.873, 23.082], [4.641, 3.094, 17.015], [7.001, 0.456, 18.926], [7.162, 1.515, 17.165], [0.761, 7.695, 15.262], [6.032, 2.31, 15.676], [7.037, 9.461, 17.383], [8.611, 3.435, 23.138], [3.16, 0.763, 17.389], [10.357, 5.825, 21.126], [9.879, 1.012, 16.945], [8.61, 1.991, 21.613], [3.301, 8.331, 18.073], [1.609, 3.431, 23.141], [3.352, 0.576, 21.127], [5.019, 1.817, 19.512], [3.36, 5.827, 21.127], [10.356, 0.575, 21.128], [3.28, 6.279, 18.947], [5.109, 8.682, 23.134], [6.857, 0.576, 21.127], [9.335, 2.972, 16.289], [6.964, 7.496, 14.623], [1.607, 0.623, 23.086], [6.862, 5.826, 21.124], [6.863, 3.104, 21.324], [3.358, 9.829, 22.712], [4.834, 4.622, 19.136], [0.779, 5.097, 13.707], [10.137, 3.704, 14.589], [8.734, 7.157, 19.554], [10.22, 6.565, 13.01], [3.574, 2.994, 18.785], [3.567, 4.369, 15.792], [7.001, 5.754, 15.495], [0.953, 1.0, 14.246], [9.282, 9.366, 14.549], [9.018, 6.091, 15.547], [5.206, 9.807, 19.075], [2.027, 5.568, 15.186], [9.968, 1.996, 13.238], [10.588, 6.45, 17.541], [2.66, 1.092, 15.452], [4.694, 8.61, 15.863], [0.616, 9.466, 13.896], [3.724, 6.124, 16.909], [5.394, 4.48, 14.937], [0.727, 3.367, 12.325], [6.557, 6.473, 17.332], [1.521, 8.672, 12.321], [5.831, 9.043, 14.265]]}, "run_times": ["melt and quench of 2 cells with the learned potential PET-MAD, 64 runs (168 atoms): 2,210 to 6,397 s each on 4 vCPUs (AMD EPYC, Intel Xeon).", "r²SCAN relaxation, 126 runs (168 atoms): 108 to 1,826 s each on 16 vCPUs (AMD EPYC, Intel Xeon).", "HSE06 single point, 4 runs (168 atoms): 455 to 894 s each on 16 vCPUs (AMD EPYC, Intel Xeon)."]}